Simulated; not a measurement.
{"fragment": "OH", "formula": "HO", "face": "Ni(111)", "about": "Part of a network of reactions for the thermal atomic layer deposition of Ni on itself. The slab was cut from the crystal at rev-vdW-DF2's lattice (a = 3.497 Å), and is 6.1 Å thick, with its lowest 50% of atoms held. It's a magnet in rev-vdW-DF2, with up to 0.7 μB on an atom, and the learned potentials that proposed its structures take no spin. In rev-vdW-DF2's tests of this slab with Cl, CO and an adatom, a finer k-mesh than the energies' moved an energy of adsorption by up to 0.01 eV (0.8%), a wider cell (where the site was the same) by 0.007 eV (0.4%), and more held layers by 0.01 eV (0.6%), where the percentages are of those energies' mean size. r²SCAN+rVV10 makes the clean slab a stronger magnet than rev-vdW-DF2 does (0.81 μB an atom against 0.65), and can stand apart on it: counted from CH₄ and H₂, it puts a C atom 0.48 eV higher, against at most 0.13 on the pure metals without spin.", "method": "Plane-wave PAW DFT. rev-vdW-DF2 made the structures and vibrations, from starts that learned potentials proposed, and r²SCAN+rVV10, optB88-vdW and RPBE are single points on those structures. optB88-vdW is close kin to rev-vdW-DF2, so their agreement shows little, and RPBE has no dispersion, so it binds large fragments too weakly. A star marks what is adsorbed. Each fragment is alone in its cell on a clean face, where a film that grows is crowded and rough. Energies are electronic, with no zero-point energy unless they say so. The slab is Ni64, with its lowest 32 atoms held, in a cell of 0.85 nm² by 22.5 Å, with a dipole correction. Its k-mesh is 2×2 shifted for structures and 3×3 shifted for energies, which are extrapolated from a Gaussian smearing of 0.2 eV. Each energy had a search for lower electronic states. rev-vdW-DF2's also tested for a magnet, and the other methods have spin only where it found one. Free molecules and solids were relaxed in rev-vdW-DF2 too, in cells and meshes of their own, and each method has one cutoff for them and the slab. Atoms count as bonded within 1.22 times the sum of their covalent radii plus 0.1 Å, and hollows of different stacking aren't told apart. Wavenumbers are with the slab held still, so by the reduced mass the stretch of a bond to one of its atoms is too low, by up to about half where that atom is much the lighter.", "search": "The learned potential PET-MAD relaxed 32 starts, which were made by docking it at random sites. It then tried 16 changes to the lowest. Another learned potential relaxed 48 more starts. DFT relaxed 4 of the proposed structures.", "known_errors": ["Against 9 binding energies of H, O and small molecules on Ru, Rh and Ir, derived from measurements, the mean absolute error was 0.33 eV (29% of the mean size) in rev-vdW-DF2, 0.49 (43%) in r²SCAN+rVV10, 0.33 (29%) in optB88-vdW and 0.29 (25%) in RPBE. In rev-vdW-DF2, all of them were too strong. RPBE's error is mostly that of NH₃ and two alkanes, which it binds too weakly or not at all. In rev-vdW-DF2, 7 differences between them of over 0.2 eV (0.61 on average) were 25% off, and 100% had the right sign. So rev-vdW-DF2 missed our pass mark (0.2 eV and 25%, with differences under 50% off and 85% right in sign). Trends between faces are barely tested. No measured case had a halogen, a precursor or a large ligand, or was on Mo or a compound.", "A random 75 early fragments were searched again, about three times as hard and from another seed. In rev-vdW-DF2 that found a state over 0.1 eV lower (3% of a mean formation energy) in 6 of them, by at most 0.8 eV. The larger ones among them had had about 50 to 65 starts on PET-MAD, where later ones have 112."], "formation_energy_eV": {"reaction": "H2O(g) → OH* + 0.5 H2(g)", "rev-vdW-DF2": -0.37, "r²SCAN+rVV10": -0.72, "optB88-vdW": -0.42, "RPBE": 0.16, "range": "0.88 eV, 211% of their mean size (0.35 eV without RPBE)", "signs": "differ, but only by RPBE's"}, "in_rev-vdW-DF2": {"bonded": "O to 3 Ni", "bonds_to_the_slab_Å": {"O1–Ni(s)": [1.96, 1.96, 1.96]}, "own_bonds_Å": {"O1–H2": 0.97}, "bader_charge_e": -0.53, "bader_charges_e": {"O1": -1.11, "H2": 0.58}, "work_function_eV": {"clean": 5.33, "with_it": 4.78}, "d_band_centre_of_the_bonded_atoms_when_clean_eV": -1.46, "moment_of_the_cell_μB": {"clean": 41.45, "with_it": 41.68}, "largest_move_of_a_slab_atom_Å": 0.1, "wavenumbers_cm-1": "273 275 405 513 514 3640", "poses_and_their_eV_above_it_on_the_structures_mesh": [["O to 3 Ni", 0.0], ["O to 3 Ni", 0.12], ["O to 2 Ni", 0.22]], "structure_Å": "O1 0.00 0.00 1.33; H2 -0.01 0.00 2.30; Ni(s) 1.30 0.74 0.07; Ni(s) 0.00 -1.50 0.07; Ni(s) -1.30 0.75 0.07"}, "run_times": ["a search for a fragment's poses with the learned potential PET-MAD (66 atoms): 84 s on 16 vCPUs (AMD EPYC).", "relaxations with a learned potential, and not DFT (66 atoms): 4 s on one shared H100.", "rev-vdW-DF2 relaxation of a slab, 5 runs (64 to 66 atoms): 78 to 217 s each on 16 vCPUs (AMD EPYC, Intel Xeon).", "rev-vdW-DF2 single point on a slab, with a search for lower electronic states, 3 runs (64 to 66 atoms): 122 to 168 s each on 16 vCPUs (AMD EPYC, Intel Xeon).", "r²SCAN+rVV10 single point on a slab, with a search for lower electronic states, 2 runs (64 to 66 atoms): 423 to 550 s each on 16 vCPUs (Intel Xeon).", "optB88-vdW single point on a slab, with a search for lower electronic states, 2 runs (64 to 66 atoms): 149 to 158 s each on 16 vCPUs (AMD EPYC).", "RPBE single point on a slab, with a search for lower electronic states, 2 runs (64 to 66 atoms): 316 to 540 s each on 16 vCPUs (Intel Xeon).", "rev-vdW-DF2 force constants of an adsorbate by finite differences in the DFT code (66 atoms): 366 s on 16 vCPUs (Intel Xeon)."]}